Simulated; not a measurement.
{"formula": "PtTe2", "space_group": "P6_3mc", "property": "Bader charges", "method": {"name": "r²SCAN+rVV10, with Bader's analysis of the density", "program": "our DFT code", "known_error": "In our tests on over 100 crystals, our DFT code's and VASP's mean charges of an element differed by 0.01 e in the median, and by about 0.3 e at most, in perchlorates, where our DFT code's match a calculation with all the electrons."}, "notes": ["A Bader charge is not an oxidation state: in a salt it's usually smaller, and in an alloy it also counts how the atoms share the space.", "Our own script averages the atoms' charges, and gives any maximum of the density on a bond between two like atoms of a non-metal or metalloid to those atoms.", "Electrons between the atoms, as in an electride, count as an atom's unless the density has a maximum there.", "The values leave out spin–orbit coupling."], "values": {"mean_charges_e": {"Pt": -0.43, "Te": 0.22}, "mean_basin_volumes_Å3": {"Pt": 20.7, "Te": 29.2}}, "structure": {"cell": {"a": 3.996, "c": 11.446}, "sites": [["Pt", "2b", "1/3", "2/3", 0], ["Te", "2a", 0, 0, 0.1216], ["Te", "2b", "1/3", "2/3", 0.3792]], "relaxed_in": "r²SCAN+rVV10", "starting_structure": "a calculated one from the Open Quantum Materials Database"}, "ground_state": {"method": "r²SCAN+rVV10", "program": "our DFT code", "energy_above_hull_meV_per_atom": 13, "magnetic_order": "none"}, "notes_on_the_results": {"notes": ["The remaining notes are on the crystal's structure and ground state.", "The crystal lies 13 meV per atom above another structure of this formula, a measured one (COD 1537197) in space group P-3m1."]}, "run_times": {"this_property": ["Our DFT code, r²SCAN+rVV10 single point with Bader charges (6 atoms, 735 k-points): 23 s on 4 vCPUs (AMD EPYC)."]}}